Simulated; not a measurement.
{"formula": "ScHfAg", "space_group": "Cmcm", "property": "relaxed structure and formation energy", "method": {"name": "r²SCAN", "program": "dft", "known_error": "On alloys and other crystals with few anions or none in our tests, it missed measured formation enthalpies by 0.05 eV per atom and volumes by 1.5% on average. Its competing phases and elements may have used any of our builds. Put on one zero, their energies agreed within 0.13 meV per atom in nine of ten, but about one magnetic run in fifty ended in another state."}, "notes": ["A learned potential took the relaxation's first steps, and DFT finished it. No distortion of lower symmetry was looked for, except any that an order of spins or orbitals brings, so the crystal may be unstable against one.", "The values with spin–orbit coupling rest on a further run, with no atom moved. All the others leave it out.", "The hull is built from a list of measured and predicted phases of these elements, in the same method. Most of those were relaxed by a learned potential and then loosely by DFT, which in a few left the potential's cell as it was.", "In our tests the cohesive energies of 22 transition metals missed by 0.4 eV per atom on average, and a compound carries its elements' errors in proportion.", "The states at the Fermi level are averaged over about 0.1 eV.", "The formation energy is relative to hcp Sc (ferromagnetic in r²SCAN, unlike the real metal; the moments lower that metal by about 40 meV per Sc atom), hcp Hf and fcc Ag.", "Our list of phases has no other structure of this formula, so none was compared."], "values": {"formation_energy_eV_per_atom": -0.122, "energy_above_hull_meV_per_atom": 55, "cohesive_energy_eV_per_atom": 4.54, "band_gap_eV": 0.0, "states_at_fermi_level_per_eV_per_atom": 0.79, "unenhanced_sommerfeld_coefficient_mJ_per_K2_per_mol_of_atoms": 1.87, "density_g_per_cm3": 8.87, "volume_Å3_per_atom": 20.67, "magnetic_order": "none", "formation_energy_with_spin_orbit_eV_per_atom": -0.124, "band_gap_with_spin_orbit_eV": 0.0, "states_at_fermi_level_with_spin_orbit_per_eV_per_atom": 0.81, "dimensions_of_bonding": 3, "is_polar": false, "nearest_neighbours_Å": {"Sc–Ag": 2.97, "Hf–Ag": 3.01}, "neighbours": {"Sc": "6 Ag (2 at 2.97 and 4 at 2.99 Å), 4 Hf (2 at 3.16 and 2 at 3.23 Å) and 2 Sc at 3.22 Å [anticuboctahedron]", "Hf": "2 Ag at 3.01 Å, 6 Hf (4 at 3.05 and 2 at 3.22 Å) and 4 Sc (2 at 3.16 and 2 at 3.23 Å) [anticuboctahedron]", "Ag": "6 Sc (2 at 2.97 and 4 at 2.99 Å), 2 Hf at 3.01 Å and 4 Ag (2 at 3.12 and 2 at 3.22 Å) [anticuboctahedron]"}, "lowest_mixture_of_other_formulas": [{"formula": "ScAg", "space_group": "Pm-3m", "share_of_atoms": 0.667, "formation_energy_eV_per_atom": -0.266, "structure_is_from": "the Materials Project"}, {"formula": "Hf", "share_of_atoms": 0.333}], "energy_above_that_mixture_meV_per_atom": 55}, "structure": {"cell": {"a": 3.223, "b": 15.673, "c": 4.91}, "sites": [["Sc", "4c", 0, 0.0973, 0.25], ["Hf", "4c", 0, 0.7761, 0.25], ["Ag", "4c", 0, 0.4383, 0.25]], "relaxed_in": "r²SCAN", "before_relaxation": {"source": "a calculated one from the Alexandria database", "space_group": "Cmcm", "cell": {"a": 3.223, "b": 15.756, "c": 4.944}, "sites": [["Sc", "4c", 0, 0.099, 0.25], ["Hf", "4c", 0, 0.7752, 0.25], ["Ag", "4c", 0, 0.4382, 0.25]]}}, "notes_on_the_results": {"notes": ["No lower state came from starting with parallel or opposed spins."]}, "run_times": {"relaxation_and_ground_state": ["The learned potential PET-MAD, first guess at the structure, which DFT may not use (6 atoms): 13 s on 4 vCPUs (AMD EPYC).", "r²SCAN single point, 8 runs: from 22 s (6 atoms, 288 k-points, light settings) to 72 s (12 atoms, 144 k-points, spin-polarised, light settings) on 4 vCPUs (Intel Xeon), summing to 4.9 min.", "r²SCAN single point, 3 runs (12 atoms, 144 k-points, spin-polarised, light settings): 21 to 33 s each on 16 vCPUs (Intel Xeon), summing to 80 s.", "r²SCAN relaxation (6 atoms, 336 k-points, 4 steps): 32 s on 4 vCPUs (Intel Xeon).", "r²SCAN single point with band energies (6 atoms, 360 k-points, bands at 291 k-points): 17 s on 16 vCPUs (Intel Xeon).", "r²SCAN single point with density of states (6 atoms, 162 k-points, 1,296-point k-mesh for the density of states): 26 s on 4 vCPUs (Intel Xeon).", "r²SCAN+SOC single point with density of states (6 atoms, 162 k-points, 1,296-point k-mesh for the density of states): 12 s on 16 vCPUs (AMD EPYC).", "Together these used 54 vCPU-minutes."]}}